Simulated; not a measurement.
{"formula": "SnSb4Se7", "space_group": "P-3m1", "property": "Bader charges", "method": {"name": "r²SCAN+rVV10, with Bader's analysis of the density", "program": "our DFT code", "known_error": "In our tests on over 100 crystals, our DFT code's and VASP's mean charges of an element differed by 0.01 e in the median, and by about 0.3 e at most, in perchlorates, where our DFT code's match a calculation with all the electrons."}, "notes": ["Sites are numbered by element in the order of the structure's list, and are given only where an element's atoms differ by 0.05 e or more.", "A Bader charge is not an oxidation state: in a salt it's usually smaller, and in an alloy it also counts how the atoms share the space.", "Our own script averages the atoms' charges, and gives any maximum of the density on a bond between two like atoms of a non-metal or metalloid to those atoms.", "The values leave out spin–orbit coupling.", "The remaining notes are on the crystal's structure and ground state.", "The ground state's two gaps alone don't show whether spin–orbit coupling has inverted the bands."], "caution": "The crystal's structure or ground state is in some doubt; see the notes after the results.", "structure": {"cell": {"a": 4.059, "c": 22.803}, "sites": [["Sn", "1a", 0, 0, 0], ["Sb", "2d", "1/3", "2/3", 0.1619], ["Sb", "2d", "1/3", "2/3", 0.4182], ["Se", "1b", 0, 0, 0.5], ["Se", "2c", 0, 0, 0.2283], ["Se", "2d", "1/3", "2/3", 0.649], ["Se", "2d", "1/3", "2/3", 0.9211]], "relaxed_in": "r²SCAN+rVV10", "starting_structure": "a calculated one from the Alexandria database"}, "values": {"mean_charges_e": {"Sn": 0.93, "Sb": 0.98, "Se": -0.69}, "charges_of_unlike_sites_e": {"Se1": -0.77, "Se2": -0.6, "Se3": -0.6, "Se4": -0.84}, "mean_basin_volumes_Å3": {"Sn": 22.6, "Sb": 22.7, "Se": 30.3}}, "ground_state": {"method": "r²SCAN+rVV10", "program": "our DFT code", "energy_above_hull_meV_per_atom": 22, "magnetic_order": "none"}, "notes_on_the_results": {"notes": ["The remaining notes are on the crystal's structure and ground state.", "Another structure of this formula, one built by analogy with a form of SnSb₄S₇, in space group P2_1/m, lies 14 meV per atom below the crystal.", "In r²SCAN+rVV10, a gap as narrow as this crystal's is often half the real one, or less."]}, "run_times": {"this_property": ["Our DFT code, r²SCAN+rVV10 single point with Bader charges (12 atoms, 144 k-points): 37 s on 4 vCPUs (AMD EPYC)."]}}